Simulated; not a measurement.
{"formula": "Ag2In2TeSe3", "space_group": "C2", "property": "point defect", "of": {"defect": "F on Se's site", "site": ["Se", "4c", 0.2507, 0.2659, 0.7412]}, "method": {"name": "r²SCAN+rVV10 supercell at one k-point, searched from several starting structures in PBEsol, corrected for its size, and set against HSE06's band edges", "program": "VASP 6.6.1, with our DFT code for the band edges and the permittivity, and pydefect 0.10.1 for the correction"}, "notes": ["Charges from +1 to −1 were calculated, in a supercell of 48 atoms whose images lie 11.5 Å apart. There, at one mean-value k-point, away from Γ, VASP relaxed ten defect structures with PBEsol, and then, with r²SCAN+rVV10, the best at each charge that the defect held. A relaxation stops, often at its first step in the second functional, once it is predicted to gain under 4 meV more in the first or 8 meV in the second, and that gain is counted. One that runs out of steps may have up to 50 meV left. The size correction (after Kumagai and Oba) uses a static permittivity of 10.2 to 10.9 by axis, from our DFT code's perturbation theory with r²SCAN. That functional gives this crystal a direct gap of only 0.44 eV, so the permittivity is a rough one, from a coarse k-mesh that avoids the points of high symmetry. Of two sites it is on the one that is lowest at a charge of +1, by 0.06 eV in PBEsol. Its other charges were started only there, and on another site its levels may differ.", "F₂ is taken as no richer than at 1000 K and 1 bar, and all else is at 0 K.", "Only the nearest neighbours are listed, so longer bonds may be left out.", "The remaining notes are on the crystal's structure and ground state.", "r²SCAN+rVV10 puts Cu's and Ag's filled d levels too high, so such a compound's gap is typically 0.6 to 1.1 eV too narrow, and can close."], "structure": {"cell": {"a": 13.485, "b": 6.165, "c": 6.248, "beta": 116.81}, "sites": [["Ag", "4c", 0.1331, 0, 0.8679], ["In", "4c", 0.1272, 0.5196, 0.3848], ["Te", "2a", 0, 0.2526, 0], ["Se", "2b", 0, 0.7603, 0.5], ["Se", "4c", 0.2507, 0.2659, 0.7412]], "relaxed_in": "r²SCAN+rVV10", "starting_structure": "a calculated one from the Open Quantum Materials Database"}, "values": {"host_band_gap_eV": 0.93, "stable_charges": [1, 0], "transition_levels": [{"charges": "+1/0", "above_valence_band_eV": 0.92, "below_conduction_band_eV": 0.01, "kind": "shallow donor"}], "formation_energy_with_fermi_level_at_valence_band_top_eV": {"+1": 0.66, "0": 1.57, "-1": 2.68}, "formation_energy_with_fermi_level_in_mid_gap_eV": 1.12, "growth_for_these_energies": {"favours_the_defect": "most", "chemical_potentials_from_elements_at_0_K_eV": {"F": -3.51, "Se": -0.6}, "in_equilibrium_with": ["the phases into which the crystal would decompose, in its place", "elemental Ag", "solid AgInTe₂ from the Materials Project", "solid Ag₂Te from our own calculations", "solid AgIn₅Se₈ (structure by analogy)", "solid InF₃ from the Materials Project"]}}, "ground_state": {"method": "r²SCAN+rVV10", "program": "our DFT code", "energy_above_hull_meV_per_atom": 8, "magnetic_order": "none"}, "notes_on_the_results": {"notes": ["Aligned by the mean electrostatic potential, HSE06's valence-band top lies 0.32 eV below r²SCAN+rVV10's, and its conduction-band bottom 0.21 eV above r²SCAN+rVV10's, whose gap is 0.39 eV with the supercell's settings. These values leave out spin–orbit coupling, which narrows the ground state's gap by 0.08 eV. Unless it is said below, a deep level stays put while those edges move, so its depth changes by that edge's shift.", "The level (+1/0) is shallow: no deeper state of its electron was found by a search that began in PBEsol, and a hydrogen-like model with a calculated band mass of 0.09 free-electron masses binds it by roughly 0.011 eV. No negative state was found to be stable in the gap (though the crossing (+1/−1) lies only 0.08 eV inside the conduction band).", "At a charge of +1, it has 2 In at 2.17 Å, where Se had 2 In at 2.61 Å and 2 Ag at 2.65 Å (of which 2 Ag are now 4.01 to 4.07 Å away), and lies 1.0 Å off the site, and 2 Ag atoms have moved 0.7 Å away from the defect's site.", "At a charge of −1 it or the atoms near it can rearrange, but the best such structure that was found misses being stable by 0.18 eV where it comes nearest: it has 1 In at 2.31 Å and 2 Ag at 2.45 Å, where Se had 2 In at 2.61 Å and 2 Ag at 2.65 Å (of which 1 In is now 2.83 Å away), and lies 0.8 Å off the site, and 2 In atoms have moved 0.7 Å towards the defect's site.", "These energies put the crystal 8 meV per atom above its competing phases of other formulas, which is within the functional's error, so it is taken as level with them, which narrows the chemical potentials' range or fixes them."], "on_the_method": {"known_error": "Twenty donors' levels were 0.15 eV from measured ones on average, but the seven deeper than 0.1 eV were 0.4 off and the worst 1.4; formation energies were 0.5 eV off for Schottky and Frenkel pairs, nearly all in halides, and a like calculation of neutral oxygen vacancies was 0.8 eV off."}}, "run_times": {"this_property": ["Our DFT code, r²SCAN single point, 2 runs (8 atoms): 10 s (36 k-points) and 22 s (180 k-points) on 4 vCPUs (AMD EPYC).", "Our DFT code, r²SCAN single point with band energies (8 atoms, 96 k-points, bands at 180 k-points): 14 s on 16 vCPUs (AMD EPYC).", "Our DFT code, r²SCAN single point with band energies, 3 runs (8 atoms, 96 k-points): from 13 s (bands at 6 k-points) to 16 s (bands at 15 k-points) on 4 vCPUs (AMD EPYC), summing to 43 s.", "Our DFT code, HSE06 single point with band energies (8 atoms, 75 k-points, bands at 1 k-point): 2.5 min on 16 vCPUs (AMD EPYC).", "Our DFT code, HSE06 single point (8 atoms, 75 k-points): 1.9 min on 16 vCPUs (AMD EPYC).", "Our DFT code, r²SCAN single point with band energies (8 atoms, 75 k-points, bands at 4 k-points): 13 s on 4 vCPUs (AMD EPYC).", "Our DFT code, r²SCAN DFPT permittivity and Born charges with their ground state (8 atoms, 32 k-points): 1.9 min on 16 vCPUs (AMD EPYC).", "Our DFT code, r²SCAN DFPT Γ-point phonons with their ground state (8 atoms, 32 k-points): 12 min on 16 vCPUs (AMD EPYC).", "pydefect, finite-size charge corrections, 11 runs: 2 to 3 s each on 4 vCPUs, summing to 29 s.", "Its runs, timed or not, include those on the perfect crystal, and any on an element, but not those behind its hull of competing phases."]}}